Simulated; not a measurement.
{"formula": "GaTeCl", "space_group": "Pnnm", "property": "shifts of the vibrations at Γ with pressure", "method": {"name": "harmonic modes at Γ, from force constants by displacements in r²SCAN+rVV10, in cells with 2% less and more volume, with the shape and atoms relaxed", "program": "The DFT code, with our own scripts for the modes and their slopes", "known_error": "In our tests on 14 insulators without moments, half of 62 measured slopes, all under 10 cm⁻¹ per GPa, were met within 0.4, and nine in ten within 1.1."}, "notes": ["A Grüneisen parameter is −d ln ν/d ln V, and a slope is that times the frequency over the bulk modulus, both at zero pressure and 0 K.", "Under 50 cm⁻¹ neither a Grüneisen parameter nor a slope counts as a value, since a small error in the forces can change them much.", "In our tests, two codes' Grüneisen parameters differed by up to 0.15 for lines above 170 cm⁻¹, and mostly by up to 0.4 for those from 90 to 150, and none under 90 was compared. For a line near 90 cm⁻¹ that pressure softens fast, they were −5.9 and −4.4.", "Polar modes are taken at their transverse frequencies.", "The values leave out spin–orbit coupling.", "The remaining notes are on the crystal's structure and ground state.", "The gap in r²SCAN+rVV10 is typically 20 to 30% too narrow, by our tests.", "With spin–orbit coupling a gap in r²SCAN+rVV10 is usually too narrow, so it needn't be nearer the real one than the gap without."], "caution": "The crystal's structure or ground state is in some doubt; see the notes after the results.", "structure": {"cell": {"a": 5.847, "b": 14.401, "c": 4.086}, "sites": [["Ga", "4g", 0.0168, 0.1875, 0], ["Te", "4g", 0.2417, 0.3455, 0], ["Cl", "4g", 0.2622, 0.0727, 0]], "relaxed_in": "r²SCAN+rVV10", "starting_structure": "a measured one from the Crystallography Open Database"}, "values": {"highest_mode_slope_cm-1_per_GPa": -0.9, "highest_mode_gruneisen_parameter": -0.05, "least_gruneisen_parameter_of_modes_from_50_cm-1": -0.08, "modes": [{"frequency_cm-1": 23, "symmetry": "B2g", "allowed_in": "Raman", "gruneisen_parameter": null, "slope_cm-1_per_GPa": null, "kinetic_energy_and_motion": "Te 57%, Ga 32%"}, {"frequency_cm-1": 26, "symmetry": "Ag", "allowed_in": "Raman", "gruneisen_parameter": null, "slope_cm-1_per_GPa": null, "kinetic_energy_and_motion": "Te 60%, Ga 31%"}, {"frequency_cm-1": 41, "symmetry": "B1g", "allowed_in": "Raman", "gruneisen_parameter": null, "slope_cm-1_per_GPa": null, "kinetic_energy_and_motion": "Te 62%, Ga 28%"}, {"frequency_cm-1": 57, "symmetry": "Au", "allowed_in": "neither Raman nor infrared", "gruneisen_parameter": 0.2, "slope_cm-1_per_GPa": 0.6, "kinetic_energy_and_motion": "Te 43%, Cl 29%, Ga 28%"}, {"frequency_cm-1": 60, "symmetry": "B3g", "allowed_in": "Raman", "gruneisen_parameter": 0.8, "slope_cm-1_per_GPa": 2.6, "kinetic_energy_and_motion": "Te 44%, Ga 30%, Cl 26%"}, {"frequency_cm-1": 70, "symmetry": "Ag", "allowed_in": "Raman", "gruneisen_parameter": 1.1, "slope_cm-1_per_GPa": 3.8, "kinetic_energy_and_motion": "Ga 37%, Te 35%, Cl 28%; shifts GaCl groups"}, {"frequency_cm-1": 76, "symmetry": "B3u", "allowed_in": "infrared", "gruneisen_parameter": 2.1, "slope_cm-1_per_GPa": 7.9, "kinetic_energy_and_motion": "Ga 39%, Cl 34%, Te 27%; shifts GaCl groups"}, {"frequency_cm-1": 78, "symmetry": "B2g", "allowed_in": "Raman", "gruneisen_parameter": 1.0, "slope_cm-1_per_GPa": 4.0, "kinetic_energy_and_motion": "Cl 89%; turns GaCl groups"}, {"frequency_cm-1": 80, "symmetry": "B3g", "allowed_in": "Raman", "gruneisen_parameter": 0.8, "slope_cm-1_per_GPa": 3.3, "kinetic_energy_and_motion": "Cl 74%; turns GaCl groups"}, {"frequency_cm-1": 81, "symmetry": "B2u", "allowed_in": "infrared", "gruneisen_parameter": 0.5, "slope_cm-1_per_GPa": 2.0, "kinetic_energy_and_motion": "Cl 50%, Te 33%, Ga 18%"}, {"frequency_cm-1": 83, "symmetry": "B1u", "allowed_in": "infrared", "gruneisen_parameter": 1.5, "slope_cm-1_per_GPa": 6.0, "kinetic_energy_and_motion": "Cl 85%; turns GaCl groups"}, {"frequency_cm-1": 84, "symmetry": "Au", "allowed_in": "neither Raman nor infrared", "gruneisen_parameter": 1.2, "slope_cm-1_per_GPa": 4.9, "kinetic_energy_and_motion": "Cl 71%; turns GaCl groups"}, {"frequency_cm-1": 93, "symmetry": "B1g", "allowed_in": "Raman", "gruneisen_parameter": 0.6, "slope_cm-1_per_GPa": 2.7, "kinetic_energy_and_motion": "Te 53%, Ga 25%, Cl 22%"}, {"frequency_cm-1": 109, "symmetry": "B3u", "allowed_in": "infrared", "gruneisen_parameter": 1.0, "slope_cm-1_per_GPa": 5.2, "kinetic_energy_and_motion": "Cl 70%, Ga 17%; turns GaCl groups"}, {"frequency_cm-1": 113, "symmetry": "B2u", "allowed_in": "infrared", "gruneisen_parameter": 1.0, "slope_cm-1_per_GPa": 5.6, "kinetic_energy_and_motion": "Cl 53%, Te 35%"}, {"frequency_cm-1": 127, "symmetry": "Ag", "allowed_in": "Raman", "gruneisen_parameter": 1.7, "slope_cm-1_per_GPa": 10.9, "kinetic_energy_and_motion": "Cl 77%, Ga 17%; turns GaCl groups"}, {"frequency_cm-1": 128, "symmetry": "B1g", "allowed_in": "Raman", "gruneisen_parameter": 1.7, "slope_cm-1_per_GPa": 10.6, "kinetic_energy_and_motion": "Cl 82%; turns GaCl groups"}, {"frequency_cm-1": 137, "symmetry": "B3u", "allowed_in": "infrared", "gruneisen_parameter": 0.6, "slope_cm-1_per_GPa": 3.8, "kinetic_energy_and_motion": "Te 73%, Ga 16%"}, {"frequency_cm-1": 142, "symmetry": "Ag", "allowed_in": "Raman", "gruneisen_parameter": 0.9, "slope_cm-1_per_GPa": 6.3, "kinetic_energy_and_motion": "Te 67%, Ga 17%, Cl 16%"}, {"frequency_cm-1": 170, "symmetry": "B2u", "allowed_in": "infrared", "gruneisen_parameter": 0.34, "slope_cm-1_per_GPa": 2.8, "kinetic_energy_and_motion": "Te 56%, Ga 29%"}, {"frequency_cm-1": 171, "symmetry": "B1g", "allowed_in": "Raman", "gruneisen_parameter": 0.44, "slope_cm-1_per_GPa": 3.7, "kinetic_energy_and_motion": "Te 52%, Ga 30%, Cl 18%"}, {"frequency_cm-1": 185, "symmetry": "B3g", "allowed_in": "Raman", "gruneisen_parameter": 0.69, "slope_cm-1_per_GPa": 6.4, "kinetic_energy_and_motion": "Ga 58%, Te 42%; stretches Ga–Te"}, {"frequency_cm-1": 186, "symmetry": "Au", "allowed_in": "neither Raman nor infrared", "gruneisen_parameter": 0.71, "slope_cm-1_per_GPa": 6.6, "kinetic_energy_and_motion": "Ga 58%, Te 42%; stretches Ga–Te"}, {"frequency_cm-1": 188, "symmetry": "B2g", "allowed_in": "Raman", "gruneisen_parameter": 0.6, "slope_cm-1_per_GPa": 5.6, "kinetic_energy_and_motion": "Ga 64%, Te 36%; stretches Ga–Te"}, {"frequency_cm-1": 188, "symmetry": "B1u", "allowed_in": "infrared", "gruneisen_parameter": 0.61, "slope_cm-1_per_GPa": 5.7, "kinetic_energy_and_motion": "Ga 64%, Te 36%; stretches Ga–Te"}, {"frequency_cm-1": 212, "symmetry": "B3u", "allowed_in": "infrared", "gruneisen_parameter": 0.61, "slope_cm-1_per_GPa": 6.4, "kinetic_energy_and_motion": "Ga 67%, Te 33%; stretches Ga–Te"}, {"frequency_cm-1": 212, "symmetry": "Ag", "allowed_in": "Raman", "gruneisen_parameter": 0.62, "slope_cm-1_per_GPa": 6.5, "kinetic_energy_and_motion": "Ga 66%, Te 33%; stretches Ga–Te"}, {"frequency_cm-1": 240, "symmetry": "B2u", "allowed_in": "infrared", "gruneisen_parameter": 0.48, "slope_cm-1_per_GPa": 5.7, "kinetic_energy_and_motion": "Ga 79%, Te 21%; stretches Ga–Te"}, {"frequency_cm-1": 242, "symmetry": "B1g", "allowed_in": "Raman", "gruneisen_parameter": 0.49, "slope_cm-1_per_GPa": 5.9, "kinetic_energy_and_motion": "Ga 79%, Te 20%; stretches Ga–Te"}, {"frequency_cm-1": 355, "symmetry": "B2u", "allowed_in": "infrared", "gruneisen_parameter": -0.08, "slope_cm-1_per_GPa": -1.4, "kinetic_energy_and_motion": "Cl 67%, Ga 33%; stretches Ga–Cl"}, {"frequency_cm-1": 364, "symmetry": "Ag", "allowed_in": "Raman", "gruneisen_parameter": -0.08, "slope_cm-1_per_GPa": -1.5, "kinetic_energy_and_motion": "Cl 69%, Ga 31%; stretches Ga–Cl"}, {"frequency_cm-1": 367, "symmetry": "B1g", "allowed_in": "Raman", "gruneisen_parameter": -0.06, "slope_cm-1_per_GPa": -1.2, "kinetic_energy_and_motion": "Cl 69%, Ga 31%; stretches Ga–Cl"}, {"frequency_cm-1": 369, "symmetry": "B3u", "allowed_in": "infrared", "gruneisen_parameter": -0.05, "slope_cm-1_per_GPa": -0.9, "kinetic_energy_and_motion": "Cl 68%, Ga 31%; stretches Ga–Cl"}], "bulk_modulus_GPa": 20, "percent_change_of_axes_for_1_percent_of_volume": {"a": 0.25, "b": 0.6, "c": 0.15}}, "ground_state": {"method": "r²SCAN+rVV10", "program": "dft", "energy_above_hull_meV_per_atom": 0, "magnetic_order": "none"}, "notes_on_the_results": {"notes": ["A separate calculation of its harmonic spectrum, by frozen waves, found no imaginary mode at its own wavevectors.", "The remaining notes are on the crystal's structure and ground state.", "Learned potentials relaxed some other structures of this formula and put them higher, and DFT didn't calculate them, so one may still be lower."]}, "run_times": {"this_property": ["r²SCAN+rVV10 relaxation in a fixed cell, 8 runs (12 atoms, 112 k-points): from 9 s (1 step) to 27 s (4 steps) on 16 vCPUs (AMD EPYC), summing to 2.2 min.", "r²SCAN+rVV10 finite-difference Γ-point phonons with their ground state, 2 runs (12 atoms, 48 k-points): 67 s to 2.1 min each on 16 vCPUs (Intel Xeon).", "r²SCAN+rVV10 finite-difference Γ-point phonons with their ground state (12 atoms, 48 k-points): 6 s on one H100 GPU.", "Together these used 88 vCPU-minutes and 6 s of an H100."]}}